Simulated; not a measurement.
{"material": "LaRh₃ on 6H-SiC(000-1)", "family": "contacts to silicon carbide", "design": {"semiconductor": "6H-SiC", "face": "(000-1)", "contact": "LaRh3"}, "name": "LaRh₃ on 6H-SiC(000-1)", "semiconductor": "6H-SiC", "semiconductor_face": "(000-1)", "contact": "LaRh3", "contact_structure": "relaxed from COD 1539391", "contact_space_group": "R-3m", "spin": "none, so any magnetic order is left out", "terminating_element": null, "segregated_element": null, "method": "Periodic cells of alternating semiconductor and contact, each with two interfaces and its own orientation of the contact, which takes the strain. The learned potential PET-MAD chose each cell's endings and arrangement. Our DFT code then relaxed all but the semiconductor's middle in r²SCAN (PAW, 480 eV). A barrier joins r²SCAN's Fermi level to the bulk's HSE06 band edges through the electrostatic potential in that middle, with spin–orbit coupling in the valence edge. It is the named face's, and the interface energy is the mean of that face's and the opposite one's. The interface energy is against the bulk semiconductor and the strained contact, whose strain energy is the learned potential's, at the chemical potentials given, which are in the middle of any range that is left free, and against the pure element for any added atoms. That with no reservoir has each cell at the potentials that favour it least, of those that the two crystals allow. A relaxation has settled once its forces are under 0.12 eV/Å and the next step promises under 0.03 eV, or once they are under 0.35 eV/Å and two steps have gained under 0.03 eV.", "check_against_measurements": {"summary": "This method failed its comparison with measurements on such contacts. Against 8 published barriers of cleanly laid or reacted contacts on bare 6H-SiC, it was 0.39 eV off (root mean square), and 0.18 eV too high on average. Seven more, on oxygen-covered 3C-SiC, were 0.71 eV too low. Over all 15, the difference between two contacts was 0.51 eV off, which is worse than the 0.41 eV of predicting none, and had the right sign in only 12 of 23 pairs that differ by 0.2 eV or more. Most compounds, and interface energies, are unchecked. The calculated gaps are 0.11 to 0.14 eV under the measured ones in Hara's thesis (Kyoto University). So these values are this method's, and aren't known to be a real contact's.", "properties": {}}, "notes": ["with one cell, the barrier is that of the arrangement found, and another search could give a different one", "on this polar face the barrier is rough, as the potential's slope in the semiconductor's middle is followed in a straight line to the face", "every interface is clean and at 0 K; the search lets the outer 3 to 4 Å of each crystal mix, which for a reactive metal can take up most or all of the contact, as that may be only 11 Å thick", "the search is short and can miss the lowest arrangement, and the barriers have no image lowering or band bending", "the k-mesh is shifted to leave out the zone's centre, so states at a band's very edge aren't sampled; a negative barrier means that the Fermi level lies in the band, and its size is rough", "VASP supplied the band edges' small steps from the k-mesh to the true extrema, and the spin–orbit shift", "the search could add or remove outer atoms, so the element that meets the contact needn't be the one that usually ends this face"], "electron_barrier_eV": 1.08, "hole_barrier_eV": 1.83, "hse06_band_gap_eV": 2.91, "interface_energy_J_per_m2": 0.4, "interface_energy_with_no_reservoir_J_per_m2": 0.87, "values_are": "means over the cells", "cells_without_a_result": 0, "barrier_standard_error_eV": 0.27, "barrier_standard_error_is": "from the 0.27 eV by which such a contact's cells usually scatter", "chemical_potentials_against_the_elements_eV": {"Si": -0.36, "C": -0.36, "La": -1.1, "Rh": -0.37}, "cells": [{"contact_face": "(0001)", "contact_strains_percent": [0.2, 0.2], "area_angstrom2": 24.6, "formula": "C27La5Rh15Si31", "electron_barrier_eV": 1.08, "hole_barrier_eV": 1.83, "interface_energy_J_per_m2": 0.4, "rough_electron_barrier_at_the_opposite_face_eV": 1.44, "k_mesh": [6, 6, 1], "largest_force_eV_per_angstrom": 0.068, "relaxation_settled": true, "thickest_mixed_layer_angstrom": 0.0, "contact_atoms": 20, "contact_atoms_over_3.6_angstrom_from_the_semiconductors": 11, "structure_from_the_learned_potential": {"lattice_angstrom": [[4.615, 2.664, 0.0], [-4.615, 2.664, 0.0], [-0.023, 1.396, 39.604]], "species": ["La", "Rh", "La", "Rh", "Si", "Rh", "Si", "Si", "Si", "C", "C", "C", "Si", "Si", "Si", "C", "C", "C", "Si", "Si", "Si", "C", "C", "C", "Si", "Si", "Si", "C", "C", "C", "Si", "Si", "Si", "C", "C", "C", "Si", "Si", "Si", "C", "C", "C", "Si", "Si", "Si", "C", "C", "C", "Si", "Si", "Si", "C", "C", "C", "Si", "Si", "Si", "C", "C", "C", "Si", "Si", "Si", "Rh", "Rh", "Rh", "La", "Rh", "La", "Rh", "Rh", "Rh", "Rh", "La", "Rh", "Rh", "Rh", "Rh"], "cartesian_positions_angstrom": [[-1.502, 3.054, -15.626], [1.574, 2.995, -14.663], [-0.022, 0.442, -14.061], [-2.317, 2.103, -12.694], [2.175, 1.857, -12.638], [0.16, 3.145, -12.192], [-3.04, 1.807, -10.453], [3.049, 1.793, -10.394], [-0.003, 1.766, -10.346], [0.001, 3.584, -9.799], [-1.537, 0.893, -9.757], [1.529, 0.891, -9.736], [0.002, 3.556, -7.883], [3.076, 3.554, -7.864], [-3.077, 3.551, -7.858], [-1.533, 2.668, -7.254], [1.535, 2.67, -7.254], [-0.002, 5.326, -7.251], [-1.534, 2.666, -5.351], [0.0, -0.001, -5.35], [1.537, 2.668, -5.352], [1.54, 0.889, -4.725], [-1.538, 0.889, -4.724], [0.001, 3.554, -4.72], [1.538, 0.888, -2.831], [-1.538, 0.888, -2.831], [0.0, 3.553, -2.831], [0.0, 1.776, -2.204], [1.538, 4.441, -2.204], [-1.538, 4.441, -2.204], [0.0, 1.776, -0.317], [1.538, 4.441, -0.317], [-1.538, 4.441, -0.317], [-1.538, 2.664, 0.307], [0.0, 0.0, 0.307], [1.538, 2.664, 0.307], [-1.538, 2.664, 2.2], [0.0, 0.0, 2.2], [1.538, 2.664, 2.2], [0.0, 1.776, 2.831], [1.538, 4.441, 2.831], [-1.538, 4.441, 2.831], [0.001, 1.774, 4.718], [1.539, 4.439, 4.717], [-1.538, 4.438, 4.718], [1.539, 0.885, 5.35], [-1.538, 0.886, 5.348], [0.001, 3.55, 5.347], [-3.077, 3.548, 7.235], [-1.539, 0.886, 7.233], [0.001, 3.55, 7.232], [-0.004, -0.003, 7.864], [1.538, 2.658, 7.864], [-1.535, 2.662, 7.864], [1.538, 2.654, 9.755], [-0.004, -0.001, 9.756], [-1.533, 2.663, 9.756], [-1.546, 0.888, 10.384], [-3.077, 3.54, 10.384], [0.007, 3.552, 10.384], [2.767, 3.708, 12.248], [-3.06, 3.203, 12.25], [0.29, 3.738, 12.25], [1.517, 2.218, 13.74], [-0.376, 0.23, 13.741], [-1.147, 2.862, 13.743], [-3.081, 1.772, 15.48], [-0.002, 1.769, 16.029], [3.071, 1.772, 16.881], [-1.54, 1.771, 18.309], [0.766, 3.103, 18.314], [0.766, 0.44, 18.31], [-3.071, 1.774, 20.461], [3.072, 1.768, 20.443], [-0.01, 1.765, 20.478], [0.77, 0.445, 22.616], [0.769, 3.103, 22.612], [-1.544, 1.776, 22.635]]}, "structure_relaxed_in_r2scan": {"lattice_angstrom": [[4.615, 2.664, 0.0], [-4.615, 2.664, 0.0], [-0.22, 1.745, 39.755]], "species": ["La", "Rh", "La", "Rh", "Si", "Rh", "Si", "Si", "Si", "C", "C", "C", "Si", "Si", "Si", "C", "C", "C", "Si", "Si", "Si", "C", "C", "C", "Si", "Si", "Si", "C", "C", "C", "Si", "Si", "Si", "C", "C", "C", "Si", "Si", "Si", "C", "C", "C", "Si", "Si", "Si", "C", "C", "C", "Si", "Si", "Si", "C", "C", "C", "Si", "Si", "Si", "C", "C", "C", "Si", "Si", "Si", "Rh", "Rh", "Rh", "La", "Rh", "La", "Rh", "Rh", "Rh", "Rh", "La", "Rh", "Rh", "Rh", "Rh"], "cartesian_positions_angstrom": [[-1.282, 2.631, -15.638], [1.96, 2.573, -14.79], [0.208, -0.005, -14.14], [-2.346, 1.597, -12.623], [2.391, 1.394, -12.639], [0.166, 2.48, -12.701], [-3.09, 1.855, -10.414], [3.029, 1.85, -10.377], [-0.039, 1.859, -10.426], [-0.028, 3.639, -9.779], [-1.559, 0.955, -9.752], [1.49, 0.956, -9.742], [-0.019, 3.608, -7.878], [3.059, 3.603, -7.866], [-3.106, 3.603, -7.866], [-1.556, 2.715, -7.247], [1.517, 2.715, -7.244], [-0.022, 5.375, -7.234], [-1.548, 2.693, -5.353], [-0.011, 0.026, -5.348], [1.527, 2.693, -5.352], [1.529, 0.912, -4.717], [-1.548, 0.912, -4.716], [-0.009, 3.575, -4.715], [1.538, 0.888, -2.831], [-1.538, 0.888, -2.831], [0.0, 3.553, -2.831], [0.0, 1.776, -2.204], [1.538, 4.441, -2.204], [-1.538, 4.441, -2.204], [0.0, 1.776, -0.317], [1.538, 4.441, -0.317], [-1.538, 4.441, -0.317], [-1.538, 2.664, 0.307], [0.0, 0.0, 0.307], [1.538, 2.664, 0.307], [-1.538, 2.664, 2.2], [0.0, 0.0, 2.2], [1.538, 2.664, 2.2], [0.0, 1.776, 2.831], [1.538, 4.441, 2.831], [-1.538, 4.441, 2.831], [-0.0, 1.777, 4.718], [1.538, 4.441, 4.717], [-1.538, 4.441, 4.718], [1.538, 0.888, 5.345], [-1.54, 0.889, 5.346], [0.0, 3.553, 5.346], [-3.077, 3.552, 7.232], [-1.54, 0.89, 7.232], [0.0, 3.554, 7.232], [-0.004, 0.003, 7.859], [1.537, 2.661, 7.858], [-1.536, 2.667, 7.859], [1.537, 2.659, 9.751], [-0.005, 0.004, 9.752], [-1.534, 2.668, 9.752], [-1.55, 0.894, 10.38], [-3.076, 3.543, 10.382], [0.009, 3.56, 10.378], [2.761, 3.708, 12.245], [-3.055, 3.2, 12.249], [0.288, 3.744, 12.244], [1.51, 2.209, 13.721], [-0.388, 0.242, 13.717], [-1.137, 2.874, 13.719], [-3.08, 1.756, 15.493], [-0.036, 1.756, 16.05], [3.084, 1.749, 16.848], [-1.5, 1.739, 18.42], [0.789, 3.068, 18.329], [0.796, 0.416, 18.314], [-3.179, 1.752, 20.471], [3.11, 1.734, 20.484], [0.168, 1.716, 20.531], [0.796, 0.375, 22.711], [0.815, 3.05, 22.665], [-1.521, 1.727, 22.559]]}}], "notes_on_the_results": {"notes": ["the search could add or remove atoms at the chemical potentials given, as if from a reservoir, and the interface energy includes what that gained; had the two crystals been their only source, with pure elements left over, the same cells would give 0.87 J/m², or less if those elements reacted in turn"]}, "run_times": ["structure search with the learned potential PET-MAD (78 atoms): 496 s on 16 vCPUs (AMD EPYC).", "r²SCAN relaxation in our DFT code (78 atoms): 168 s on 16 vCPUs (Intel Xeon).", "r²SCAN single point in our DFT code (78 atoms): 138 s on 16 vCPUs (AMD EPYC)."]}